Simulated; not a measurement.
{"formula": "Ba4La4Cu4O9(BO3)3", "space_group": "Pmm2", "property": "relaxed structure and formation energy", "method": {"name": "r²SCAN", "program": "dft", "known_error": "On oxides and halides in our tests, it missed measured formation enthalpies by 0.07 eV per atom and volumes by 1% on average. Its competing phases and elements may have used any of our builds. Put on one zero, their energies agreed within 0.13 meV per atom in nine of ten, but about one magnetic run in fifty ended in another state."}, "notes": ["The hull is built from a list of measured and predicted phases of these elements, in the same method. Most of those were relaxed by a learned potential and then loosely by DFT, which in a few left the potential's cell as it was.", "In our tests the cohesive energies of 22 transition metals missed by 0.4 eV per atom on average, and a compound carries its elements' errors in proportion.", "The states at the Fermi level are averaged over about 0.1 eV.", "A label such as Cu1 counts that element's sites, in the structure's order.", "Our list of phases has no other structure of this formula, so none was compared.", "The relaxed crystal is itself among the listed phases, one from the Materials Project.", "r²SCAN binds monovalent Cu in oxides too weakly against divalent Cu and the metal, by about 0.1 eV for each Cu atom in our test against measurement. So it makes Cu₂O unstable against CuO and Cu, though the real one is stable.", "Without a U, r²SCAN can turn an insulating oxide or halide with moments into a metal.", "r²SCAN can give a metal moments that are too large, or that the real one lacks, and can choose the wrong order."], "caution": "Some of these results are doubtful; see the notes after them.", "structure": {"cell": {"a": 7.735, "b": 8.058, "c": 7.608}, "sites": [["Ba", "4i", 0.2587, 0.255, 0], ["La", "4i", 0.2474, 0.2349, 0.4813], ["Cu", "1a", 0, 0, 0.2487], ["Cu", "1b", 0, 0.5, 0.286], ["Cu", "1c", 0.5, 0, 0.2611], ["Cu", "1d", 0.5, 0.5, 0.2608], ["B", "1a", 0, 0, 0.7669], ["B", "1b", 0, 0.5, 0.7653], ["B", "1c", 0.5, 0, 0.7609], ["O", "1a", 0, 0, 0.9477], ["O", "1b", 0, 0.5, 0.9469], ["O", "1c", 0.5, 0, 0.9422], ["O", "1d", 0.5, 0.5, 0.9776], ["O", "2e", 0.1554, 0, 0.677], ["O", "2e", 0.2507, 0, 0.2824], ["O", "2f", 0.2483, 0.5, 0.334], ["O", "2g", 0, 0.2489, 0.2773], ["O", "2g", 0, 0.3494, 0.6779], ["O", "2h", 0.5, 0.1524, 0.6738], ["O", "2h", 0.5, 0.2484, 0.2828]], "relaxed_in": "r²SCAN", "before_relaxation": {"source": "a calculated one from the Alexandria database", "space_group": "Pmm2", "cell": {"a": 7.745, "b": 8.152, "c": 7.759}, "sites": [["Ba", "4i", 0.2573, 0.2538, 0], ["La", "4i", 0.2476, 0.234, 0.481], ["Cu", "1a", 0, 0, 0.2522], ["Cu", "1b", 0, 0.5, 0.2984], ["Cu", "1c", 0.5, 0, 0.2642], ["Cu", "1d", 0.5, 0.5, 0.2572], ["B", "1a", 0, 0, 0.7603], ["B", "1b", 0, 0.5, 0.7594], ["B", "1c", 0.5, 0, 0.7548], ["O", "1a", 0, 0, 0.9391], ["O", "1b", 0, 0.5, 0.9392], ["O", "1c", 0.5, 0, 0.9338], ["O", "1d", 0.5, 0.5, 0.9825], ["O", "2e", 0.1558, 0, 0.6706], ["O", "2e", 0.2505, 0, 0.284], ["O", "2f", 0.2497, 0.5, 0.3524], ["O", "2g", 0, 0.2481, 0.2783], ["O", "2g", 0, 0.3495, 0.6735], ["O", "2h", 0.5, 0.1521, 0.6686], ["O", "2h", 0.5, 0.2445, 0.2804]]}}, "values": {"formation_energy_eV_per_atom": -2.641, "energy_above_hull_meV_per_atom": 76, "cohesive_energy_eV_per_atom": 5.95, "band_gap_eV": 0.0, "states_at_fermi_level_per_eV_per_atom": 0.05, "unenhanced_sommerfeld_coefficient_mJ_per_K2_per_mol_of_atoms": 0.13, "density_g_per_cm3": 5.88, "volume_Å3_per_atom": 14.37, "magnetic_order": "ferrimagnetic", "kind_of_order_is_decided_in_this_method": false, "net_moment_μB_per_formula_unit": 0.15, "dimensions_of_bonding": 3, "is_polar": true, "nearest_neighbours_Å": {"B–O": 1.38, "Cu–O": 1.93, "La–O": 2.41, "Ba–O": 2.72}, "neighbours": {"Ba": "11 O at 2.72 to 3.30 Å", "La": "7 O at 2.41 to 2.60 Å", "Cu1 and Cu3": "5 O (4 at 1.93 to 2.02 and 1 at 2.29 to 2.43 Å) [CuO₅ square pyramid]", "Cu2": "5 O (2 at 1.96, 2 at 2.02 and 1 at 2.58 Å)", "Cu4": "5 O (2 at 2.02, 2 at 2.03 and 1 at 2.15 Å) [CuO₅ square pyramid]", "B1, B2 and B3": "3 O at 1.38 to 1.39 Å", "O1 and O3": "1 B at 1.38 Å, 1 Cu at 2.29 to 2.43 Å (B–O–Cu 180°) and 4 Ba at 2.81 to 2.90 Å", "O2": "1 B at 1.38 Å, 1 Cu at 2.58 Å and 4 Ba at 2.84 Å", "O4": "1 Cu at 2.15 Å and 4 Ba at 2.72 Å", "O5, O9 and O10": "1 B at 1.38 to 1.39 Å, 2 La at 2.51 to 2.60 Å and 2 Ba at 3.21 to 3.30 Å", "O6, O7 and O8": "2 Cu at 1.93 to 2.02 Å (153 to 176° apart), 2 La at 2.41 to 2.47 Å and 2 Ba at 2.91 to 3.22 Å", "O11": "2 Cu at 2.01 and 2.03 Å (171° apart), 2 La at 2.47 Å and 2 Ba at 2.85 Å"}, "shortest_distances_of_other_pairs_Å": {"La–Cu": 3.19, "Ba–B": 3.32, "Ba–Cu": 3.36, "Ba–La": 3.67, "Ba–Ba": 3.73, "La–La": 3.79, "Cu–Cu": 3.87}, "lowest_mixture_of_other_formulas": [{"formula": "BaLaCuO2(BO3)", "space_group": "P4bm", "share_of_atoms": 0.545, "formation_energy_eV_per_atom": -2.728, "structure_is_from": "the Materials Project"}, {"formula": "La2CuO4", "space_group": "I4/mmm", "share_of_atoms": 0.186, "formation_energy_eV_per_atom": -2.874, "structure_is_from": "the Materials Project"}, {"formula": "Ba3(BO3)2", "space_group": "C2/c", "share_of_atoms": 0.167, "formation_energy_eV_per_atom": -3.026, "structure_is_from": "our own calculations"}, {"formula": "Ba2LaCu3O6", "space_group": "P4/mmm", "share_of_atoms": 0.091, "formation_energy_eV_per_atom": -2.101, "structure_is_from": "the Materials Project"}, {"formula": "Cu", "share_of_atoms": 0.011}], "energy_above_that_mixture_meV_per_atom": 76}, "notes_on_the_results": {"notes": ["DFT reaches this structure both by itself and after a learned potential has taken the relaxation's first steps. No distortion of lower symmetry was looked for, except any that an order of spins or orbitals brings, so the crystal may be unstable against one.", "Another order lies about as low in the rougher runs, and the net moment is small, so the kind of order isn't decided.", "Through its 11 O, Ba shares faces with 4 Ba, 2 La and 4 Cu, edges with 3 B, and corners with 4 Ba and 7 La. Through its 7 O, La shares faces with 2 Ba, edges with 3 La and 4 Cu, and corners with 7 Ba, 1 La and 3 B. Through their 5 O, Cu1 to Cu3 each share faces with 4 Ba, edges with 4 La, and corners with 4 Cu (Cu–O–Cu 153 to 176°) and 1 B. Through its 5 O, Cu4 shares faces with 4 Ba, edges with 4 La, and corners with 4 Cu (Cu–O–Cu 153 to 171°). Through its 3 O, each B shares edges with 4 Ba, and corners with 4 La and 1 Cu.", "The formation energy is relative to bcc Ba, double hcp La, fcc Cu, α-rhombohedral B and O₂ molecules."]}, "run_times": {"relaxation_and_ground_state": ["The learned potential PET-MAD, first guess at the structure, which DFT may not use (33 atoms): 14 s on 4 vCPUs (AMD EPYC).", "r²SCAN single point, 2 runs (33 atoms, spin-polarised): 53 s (3×3×3 k-mesh) and 4.7 min (54 k-points, light settings) on 16 vCPUs (AMD EPYC).", "r²SCAN relaxation, 4 runs (spin-polarised): from 60 s (33 atoms, 36 k-points, 6 steps) to 3.8 min (66 atoms, 48 k-points, 8 steps) on 16 vCPUs (AMD EPYC), summing to 8.5 min.", "r²SCAN single point, 42 runs (spin-polarised): from 22 s (33 atoms, 54 k-points, light settings) to 2.6 min (66 atoms, 100 k-points) on 16 vCPUs (AMD EPYC), summing to 36 min.", "r²SCAN single point (33 atoms, 54 k-points, light settings): 41 s on 4 vCPUs (AMD EPYC).", "r²SCAN single point with band energies (33 atoms, 200 k-points, bands at 91 k-points, spin-polarised): 3.6 min on 16 vCPUs (AMD EPYC).", "Together these used 14 vCPU-hours."]}}